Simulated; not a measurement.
{"formula": "Hf2ZrC2", "space_group": "R-3m", "property": "electron–phonon coupling and superconductivity", "method": {"name": "Harmonic phonons and their coupling to the electrons by linear response in PBEsol, with spin–orbit coupling, and then the isotropic Eliashberg equations, with an assumed μ* of 0.13, the conventional value (arXiv:cond-mat/9604124), which we take at the phonons' root mean square energy", "program": "dft", "known_error": "In our tests on 11 heavy superconductors it gave 0.4 to 3.4 times the measured transition temperatures, and typically 0.8 times."}, "notes": ["The mesh of phonons stands for a supercell 15 Å wide. The electrons' smearing of 0.4 eV, with which the phonons were calculated, can hide a weak charge-density wave. For the sums over the Fermi surface, the phonons and their coupling were interpolated onto a much denser mesh.", "A transition temperature of zero means that none was found down to 0.1 K.", "It's in PBEsol since we don't run r²SCAN's linear response with spin–orbit coupling."], "caution": "Some of these results are doubtful; see the notes after them.", "structure": {"cell": {"a": 3.309, "c": 24.063}, "sites": [["Hf", "6c", 0, 0, 0.2257], ["Zr", "3a", 0, 0, 0], ["C", "6c", 0, 0, 0.3926]], "relaxed_in": "r²SCAN", "starting_structure": "a calculated one from the Alexandria database"}, "values": {"electron_phonon_coupling_lambda": 0.21, "lambda_by_the_element_that_moves": {"Hf": 0.13, "Zr": 0.03, "C": 0.06}, "three_lowest_branches_share_of_lambda_percent": 39, "most_strongly_coupled_share_of_the_zone_that_gives_half_of_lambda_percent": 39, "superconducting_temperature_K": 0.0, "superconducting_temperature_at_other_mu_star_K": {"0.10": 0, "0.16": 0}, "superconducting_temperature_anisotropic_K": 0.0, "sommerfeld_coefficient_with_phonon_enhancement_mJ_per_K2_per_mol_of_formula_units": 5.4, "states_of_both_spins_at_fermi_level_per_eV_per_atom": 0.38, "plasma_energy_eV": 3.3, "root_mean_square_fermi_speed_1e6_m_per_s": 0.41, "coupling_weighted_logarithmic_mean_phonon_energy_meV": 20, "coupling_weighted_root_mean_square_phonon_energy_meV": 38, "lambda_times_mean_square_phonon_energy_meV2": 310, "phonon_energy_below_which_half_of_lambda_lies_meV": 18, "highest_phonon_energy_meV": 79}, "ground_state": {"method": "r²SCAN", "program": "dft", "energy_above_hull_meV_per_atom": 42, "magnetic_order": "none"}, "notes_on_the_results": {"notes": ["The values aren't for the structure given, but for the one to which it relaxes again in PBEsol without spin–orbit coupling, where its volume is 2.6% smaller.", "The density of states is averaged over much less than 0.1 eV, and a mean over that range differs from it.", "With an eighth of the points on the mesh for the Fermi surface, λ comes out within 1%. The full mesh's density of states is within 3% of the converged one. There were 2 runs, in which the phonons' mesh, the k-points and the Fermi surface's mesh stood for supercells of the following widths. At 12, 37 and 99 Å, some phonons came out imaginary between the calculated wavevectors, and λ was 0.20. The run at 15, 31 and 93 Å gave this result. Since another run had very soft or imaginary phonons, the crystal may be nearly unstable, and the result is rougher than usual. The phonons were calculated directly at none of the wavevectors that would double the primitive cell, so an instability there could be missed."]}, "run_times": {"this_property": ["PBEsol single point, 2 runs (5 atoms): 5 s (121 k-points) and 13 s (1,350 k-points) on 4 vCPUs (Intel Xeon Platinum 8488C).", "PBEsol relaxation (5 atoms, 578 k-points, 6 steps): 14 s on 4 vCPUs (Intel Xeon Platinum 8488C).", "PBEsol+SOC DFPT electron–phonon coupling with its ground state, Boltzmann resistivity and Eliashberg equations, 2 runs (5 atoms): 2.1 h (675 k-points, 25-point q-mesh, 12,800-point fine k- and q-mesh) and 5.7 h (392 k-points, 49-point q-mesh, 10,584-point fine k- and q-mesh) on 60 vCPUs (Intel Xeon).", "Together these used 468 vCPU-hours."]}}